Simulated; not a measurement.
{"material": "YZn on diamond(110)", "family": "contacts to diamond", "design": {"semiconductor": "diamond", "face": "(110)", "contact": "YZn", "termination": null}, "name": "YZn on diamond(110)", "semiconductor": "diamond", "semiconductor_face": "(110)", "contact": "YZn", "contact_structure": "relaxed from COD 1541248", "contact_space_group": "Pm-3m", "spin": "none, so any magnetic order is left out", "terminating_element": null, "segregated_element": null, "method": "Periodic cells of alternating semiconductor and contact, each with two interfaces and its own orientation of the contact, which takes the strain. The learned potential PET-MAD chose each cell's endings and arrangement. Our DFT code then relaxed all but the semiconductor's middle in r²SCAN (PAW, 480 eV). A barrier joins r²SCAN's Fermi level to the bulk's HSE06 band edges through the electrostatic potential in that middle, with spin–orbit coupling in the valence edge. It and the interface energy are means of the cell's two interfaces. The interface energy is against the bulk semiconductor and the strained contact, whose strain energy is the learned potential's, at the chemical potentials given, which are in the middle of any range that is left free, and against the pure element for any added atoms. That with no reservoir has each cell at the potentials that favour it least, of those that the two crystals allow. A relaxation has settled once its forces are under 0.12 eV/Å and the next step promises under 0.03 eV, or once they are under 0.35 eV/Å and two steps have gained under 0.03 eV.", "check_against_measurements": {"summary": "This method failed its comparison with measurements on such contacts. Against published hole barriers of 38 contacts on bare or terminated diamond, it was 0.62 eV off (root mean square), and 0.31 eV too high on average. The difference between two contacts or terminations was 0.66 eV off, which ties with the 0.67 eV of predicting none. Compounds and interface energies are unchecked. That comparison came before terminated faces were made to keep their order, and a rerun of most of those cases was no better. The calculated gap is 5.30 eV, against a measured 5.47 (as quoted by Baumann and Nemanich, Journal of Applied Physics 83, 2072, 1998). So these values are this method's, and aren't known to be a real contact's.", "properties": {}}, "notes": ["every interface is clean and at 0 K; the search lets the outer 3 to 4 Å of each crystal mix, which for a reactive metal can take up most or all of the contact, as that may be only 11 Å thick", "the search is short and can miss the lowest arrangement, and the barriers have no image lowering or band bending", "the k-mesh is shifted to leave out the zone's centre, so states at a band's very edge aren't sampled; a negative barrier means that the Fermi level lies in the band, and its size is rough", "VASP supplied the band edges' small steps from the k-mesh to the true extrema, and the spin–orbit shift"], "electron_barrier_eV": 4.27, "hole_barrier_eV": 1.02, "hse06_band_gap_eV": 5.3, "interface_energy_J_per_m2": 3.38, "interface_energy_with_no_reservoir_J_per_m2": 3.48, "values_are": "means over the cells", "cells_without_a_result": 0, "barrier_standard_error_eV": 0.08, "barrier_standard_error_is": "from the 0.14 eV by which such a contact's cells usually scatter", "chemical_potentials_against_the_elements_eV": {"C": 0.0, "Y": -0.41, "Zn": -0.41}, "cells": [{"contact_face": "(100)", "contact_strains_percent": [-0.1, -5.9], "area_angstrom2": 35.9, "formula": "C96Y12Zn9", "electron_barrier_eV": 4.27, "hole_barrier_eV": 1.03, "interface_energy_J_per_m2": 3.23, "k_mesh": [6, 4, 1], "largest_force_eV_per_angstrom": 0.197, "relaxation_settled": true, "thickest_mixed_layer_angstrom": 0.0, "contact_atoms": 21, "contact_atoms_over_3.6_angstrom_from_the_semiconductors": 15, "structure_from_the_learned_potential": {"lattice_angstrom": [[-5.035, 0.0, 0.0], [-2.518, -7.121, 0.0], [2.477, 1.266, 28.991]], "species": ["Zn", "Zn", "Zn", "Y", "Y", "Y", "C", "C", "C", "C", "C", "C", "C", "C", "C", "C", "C", "C", "C", "C", "C", "C", "C", "C", "C", "C", "C", "C", "C", "C", "C", "C", "C", "C", "C", "C", "C", "C", "C", "C", "C", "C", "C", "C", "C", "C", "C", "C", "C", "C", "C", "C", "C", "C", "C", "C", "C", "C", "C", "C", "C", "C", "C", "C", "C", "C", "C", "C", "C", "C", "C", "C", "C", "C", "C", "C", "C", "C", "C", "C", "C", "C", "C", "C", "C", "C", "C", "C", "C", "C", "C", "C", "C", "C", "C", "C", "C", "C", "C", "C", "C", "C", "Y", "Y", "Y", "Zn", "Zn", "Zn", "Y", "Y", "Y", "Zn", "Zn", "Zn", "Y", "Y", "Y"], "cartesian_positions_angstrom": [[-2.513, -1.623, -10.835], [-5.031, -4.164, -10.822], [-2.507, -6.454, -10.788], [-5.031, -1.792, -9.01], [-2.514, -4.024, -8.881], [-5.031, -6.413, -8.698], [-3.76, -1.78, -6.933], [-2.513, -0.971, -6.932], [-1.267, -1.782, -6.933], [-6.298, -5.261, -6.92], [-3.769, -5.262, -6.92], [-5.032, -0.953, -6.886], [-5.033, -4.487, -6.849], [-2.517, -4.479, -6.76], [-2.515, -7.109, -5.705], [-5.035, -7.114, -5.695], [-6.29, -6.255, -5.69], [-5.038, -3.528, -5.683], [-3.777, -6.254, -5.69], [-3.781, -2.68, -5.665], [-1.263, -2.685, -5.666], [-2.522, -3.542, -5.625], [-6.292, -5.345, -4.416], [-2.518, -0.891, -4.413], [-1.255, -1.778, -4.412], [-3.785, -1.773, -4.41], [-3.776, -5.35, -4.413], [-5.032, -4.455, -4.406], [-5.039, -0.88, -4.408], [-2.517, -4.449, -4.384], [-5.036, -3.561, -3.147], [-6.294, -6.231, -3.147], [-2.518, -3.561, -3.147], [-3.777, -6.231, -3.147], [-2.518, 0.0, -3.147], [-3.777, -2.67, -3.147], [0.0, 0.0, -3.147], [-1.259, -2.67, -3.147], [-3.777, -1.78, -1.888], [-5.036, -4.451, -1.888], [-1.259, -1.78, -1.888], [-2.518, -4.451, -1.888], [-3.777, -5.341, -1.888], [-2.518, -0.89, -1.888], [-6.294, -5.341, -1.888], [-5.036, -0.89, -1.888], [-2.518, 0.0, -0.629], [-3.777, -2.67, -0.629], [0.0, 0.0, -0.629], [-1.259, -2.67, -0.629], [-2.518, -3.561, -0.629], [-3.777, -6.231, -0.629], [-5.036, -3.561, -0.629], [-6.294, -6.231, -0.629], [-3.777, -5.341, 0.629], [-2.518, -0.89, 0.629], [-6.294, -5.341, 0.629], [-5.036, -0.89, 0.629], [-1.259, -1.78, 0.629], [-2.518, -4.451, 0.629], [-3.777, -1.78, 0.629], [-5.036, -4.451, 0.629], [-2.518, -3.561, 1.888], [-3.777, -6.231, 1.888], [-5.036, -3.561, 1.888], [-6.294, -6.231, 1.888], [0.0, 0.0, 1.888], [-1.259, -2.67, 1.888], [-2.518, 0.0, 1.888], [-3.777, -2.67, 1.888], [-1.259, -1.78, 3.147], [-2.518, -4.451, 3.147], [-3.777, -1.78, 3.147], [-5.036, -4.451, 3.147], [-6.294, -5.341, 3.147], [-5.036, -0.89, 3.147], [-3.777, -5.341, 3.147], [-2.518, -0.89, 3.147], [-5.04, -7.126, 4.389], [-5.042, -3.565, 4.404], [-3.779, -6.221, 4.412], [-2.52, -7.114, 4.409], [-6.298, -6.225, 4.414], [-2.527, -3.559, 4.411], [-1.263, -2.676, 4.408], [-3.787, -2.674, 4.409], [-2.531, -0.916, 5.627], [-3.795, -1.772, 5.667], [-1.273, -1.777, 5.667], [-6.303, -5.31, 5.692], [-3.784, -5.31, 5.688], [-5.053, -0.926, 5.683], [-5.043, -4.452, 5.703], [-2.526, -4.454, 5.697], [-5.052, -7.1, 6.759], [-2.532, -7.087, 6.848], [-5.049, -3.51, 6.899], [-6.3, -6.31, 6.91], [-3.802, -6.31, 6.912], [-3.777, -2.67, 6.944], [-1.281, -2.666, 6.944], [-2.526, -3.484, 6.944], [-2.542, -5.203, 8.705], [-2.544, -0.503, 8.867], [-5.061, -2.724, 9.028], [-5.058, -5.19, 10.801], [-5.064, -0.345, 10.828], [-2.548, -2.888, 10.846], [-5.063, -2.803, 12.711], [-2.545, -0.457, 12.589], [-2.543, -5.188, 12.662], [-2.547, -2.819, 14.494], [-5.066, -0.429, 14.504], [-5.062, -5.186, 14.5], [-5.068, -2.798, 16.409], [-2.55, -0.449, 16.289], [-2.548, -5.185, 16.338]]}, "structure_relaxed_in_r2scan": {"lattice_angstrom": [[-5.035, 0.0, 0.0], [-2.518, -7.121, 0.0], [2.472, 1.425, 29.045]], "species": ["Zn", "Zn", "Zn", "Y", "Y", "Y", "C", "C", "C", "C", "C", "C", "C", "C", "C", "C", "C", "C", "C", "C", "C", "C", "C", "C", "C", "C", "C", "C", "C", "C", "C", "C", "C", "C", "C", "C", "C", "C", "C", "C", "C", "C", "C", "C", "C", "C", "C", "C", "C", "C", "C", "C", "C", "C", "C", "C", "C", "C", "C", "C", "C", "C", "C", "C", "C", "C", "C", "C", "C", "C", "C", "C", "C", "C", "C", "C", "C", "C", "C", "C", "C", "C", "C", "C", "C", "C", "C", "C", "C", "C", "C", "C", "C", "C", "C", "C", "C", "C", "C", "C", "C", "C", "Y", "Y", "Y", "Zn", "Zn", "Zn", "Y", "Y", "Y", "Zn", "Zn", "Zn", "Y", "Y", "Y"], "cartesian_positions_angstrom": [[-2.49, -1.698, -10.889], [-5.019, -4.238, -10.862], [-2.507, -6.564, -10.871], [-5.013, -1.871, -9.063], [-2.496, -4.145, -8.928], [-5.014, -6.493, -8.648], [-3.763, -1.76, -6.902], [-2.515, -0.971, -6.861], [-1.262, -1.757, -6.906], [-6.291, -5.265, -6.903], [-3.769, -5.264, -6.902], [-5.031, -0.976, -6.854], [-5.032, -4.486, -6.847], [-2.511, -4.485, -6.769], [-2.513, -7.11, -5.703], [-5.033, -7.124, -5.678], [-6.289, -6.253, -5.695], [-5.034, -3.53, -5.683], [-3.776, -6.254, -5.693], [-3.777, -2.686, -5.661], [-1.257, -2.684, -5.662], [-2.515, -3.537, -5.643], [-6.294, -5.346, -4.415], [-2.519, -0.895, -4.399], [-1.258, -1.774, -4.408], [-3.78, -1.776, -4.41], [-3.771, -5.344, -4.414], [-5.033, -4.462, -4.41], [-5.036, -0.891, -4.405], [-2.513, -4.45, -4.391], [-5.036, -3.561, -3.147], [-6.294, -6.231, -3.147], [-2.518, -3.561, -3.147], [-3.777, -6.231, -3.147], [-2.518, 0.0, -3.147], [-3.777, -2.67, -3.147], [0.0, 0.0, -3.147], [-1.259, -2.67, -3.147], [-3.777, -1.78, -1.888], [-5.036, -4.451, -1.888], [-1.259, -1.78, -1.888], [-2.518, -4.451, -1.888], [-3.777, -5.341, -1.888], [-2.518, -0.89, -1.888], [-6.294, -5.341, -1.888], [-5.036, -0.89, -1.888], [-2.518, 0.0, -0.629], [-3.777, -2.67, -0.629], [0.0, 0.0, -0.629], [-1.259, -2.67, -0.629], [-2.518, -3.561, -0.629], [-3.777, -6.231, -0.629], [-5.036, -3.561, -0.629], [-6.294, -6.231, -0.629], [-3.777, -5.341, 0.629], [-2.518, -0.89, 0.629], [-6.294, -5.341, 0.629], [-5.036, -0.89, 0.629], [-1.259, -1.78, 0.629], [-2.518, -4.451, 0.629], [-3.777, -1.78, 0.629], [-5.036, -4.451, 0.629], [-2.518, -3.561, 1.888], [-3.777, -6.231, 1.888], [-5.036, -3.561, 1.888], [-6.294, -6.231, 1.888], [0.0, 0.0, 1.888], [-1.259, -2.67, 1.888], [-2.518, 0.0, 1.888], [-3.777, -2.67, 1.888], [-1.259, -1.78, 3.147], [-2.518, -4.451, 3.147], [-3.777, -1.78, 3.147], [-5.036, -4.451, 3.147], [-6.294, -5.341, 3.147], [-5.036, -0.89, 3.147], [-3.777, -5.341, 3.147], [-2.518, -0.89, 3.147], [-5.04, -7.121, 4.39], [-5.036, -3.563, 4.406], [-3.781, -6.227, 4.414], [-2.518, -7.111, 4.41], [-6.294, -6.224, 4.415], [-2.515, -3.556, 4.403], [-1.255, -2.675, 4.409], [-3.778, -2.679, 4.407], [-2.52, -0.914, 5.638], [-3.777, -1.769, 5.657], [-1.259, -1.766, 5.658], [-6.294, -5.32, 5.698], [-3.773, -5.322, 5.699], [-5.036, -0.924, 5.68], [-5.034, -4.462, 5.706], [-2.516, -4.452, 5.686], [-5.038, -7.093, 6.766], [-2.514, -7.088, 6.838], [-5.028, -3.472, 6.858], [-6.293, -6.314, 6.904], [-3.78, -6.319, 6.905], [-3.765, -2.68, 6.906], [-1.267, -2.683, 6.898], [-2.517, -3.471, 6.872], [-2.545, -5.117, 8.65], [-2.545, -0.367, 8.916], [-5.068, -2.639, 9.063], [-5.047, -5.076, 10.871], [-5.056, -0.271, 10.856], [-2.555, -2.817, 10.9], [-5.061, -2.717, 12.754], [-2.542, -0.377, 12.579], [-2.54, -5.109, 12.692], [-2.537, -2.752, 14.53], [-5.069, -0.344, 14.517], [-5.059, -5.107, 14.525], [-5.062, -2.714, 16.467], [-2.544, -0.377, 16.29], [-2.544, -5.109, 16.363]]}}, {"contact_face": "(110)", "contact_strains_percent": [-0.1, -0.1], "area_angstrom2": 35.9, "formula": "C96Y12Zn12", "electron_barrier_eV": 4.29, "hole_barrier_eV": 1.01, "interface_energy_J_per_m2": 3.43, "rough_electron_barriers_at_the_semiconductors_upper_and_lower_faces_from_the_field_in_its_middle_eV": [4.13, 4.44], "k_mesh": [6, 6, 1], "largest_force_eV_per_angstrom": 0.281, "relaxation_settled": true, "thickest_mixed_layer_angstrom": 0.0, "contact_atoms": 24, "contact_atoms_over_3.6_angstrom_from_the_semiconductors": 16, "structure_from_the_learned_potential": {"lattice_angstrom": [[5.035, 3.561, 0.0], [-5.035, 3.561, 0.0], [2.513, -0.189, 30.493]], "species": ["Zn", "Zn", "Y", "Y", "Y", "Y", "Zn", "Zn", "C", "C", "C", "C", "C", "C", "C", "C", "C", "C", "C", "C", "C", "C", "C", "C", "C", "C", "C", "C", "C", "C", "C", "C", "C", "C", "C", "C", "C", "C", "C", "C", "C", "C", "C", "C", "C", "C", "C", "C", "C", "C", "C", "C", "C", "C", "C", "C", "C", "C", "C", "C", "C", "C", "C", "C", "C", "C", "C", "C", "C", "C", "C", "C", "C", "C", "C", "C", "C", "C", "C", "C", "C", "C", "C", "C", "C", "C", "C", "C", "C", "C", "C", "C", "C", "C", "C", "C", "C", "C", "C", "C", "C", "C", "C", "C", "Zn", "Y", "Y", "Zn", "Y", "Zn", "Zn", "Y", "Y", "Zn", "Y", "Zn", "Y", "Zn", "Y", "Zn"], "cartesian_positions_angstrom": [[-2.522, 3.562, -11.556], [2.514, 3.536, -11.551], [-0.002, 1.833, -11.411], [-0.011, 5.394, -11.411], [-2.52, 5.225, -8.962], [2.515, 5.227, -8.968], [-0.004, 0.442, -8.375], [-0.002, 4.003, -8.373], [1.243, 1.792, -6.92], [-2.516, 2.658, -6.92], [-1.243, 1.799, -6.924], [-1.242, 5.361, -6.921], [1.248, 5.359, -6.918], [2.514, 2.654, -6.915], [0.003, 6.193, -6.888], [0.002, 2.63, -6.89], [2.516, 3.566, -5.69], [-2.523, 3.565, -5.69], [-3.775, 4.439, -5.671], [3.778, 4.431, -5.682], [1.26, 4.437, -5.673], [-1.262, 4.431, -5.682], [0.005, 0.007, -5.655], [0.002, 3.569, -5.664], [2.518, 2.668, -4.41], [1.258, 1.783, -4.408], [-1.272, 1.773, -4.416], [1.256, 5.348, -4.416], [-2.521, 2.674, -4.408], [-1.262, 5.336, -4.418], [-0.008, 6.232, -4.392], [-0.01, 2.665, -4.403], [-2.518, 3.561, -3.147], [1.259, 4.451, -3.147], [0.0, 0.0, -3.147], [-1.259, 4.451, -3.147], [0.0, 3.561, -3.147], [-1.259, 0.89, -3.147], [2.518, 3.561, -3.147], [1.259, 0.89, -3.147], [-1.259, 5.341, -1.888], [-2.518, 2.67, -1.888], [1.259, 1.78, -1.888], [0.0, 6.231, -1.888], [1.259, 5.341, -1.888], [0.0, 2.67, -1.888], [-1.259, 1.78, -1.888], [2.518, 2.67, -1.888], [0.0, 0.0, -0.629], [-1.259, 4.451, -0.629], [2.518, 3.561, -0.629], [1.259, 0.89, -0.629], [-2.518, 3.561, -0.629], [1.259, 4.451, -0.629], [0.0, 3.561, -0.629], [-1.259, 0.89, -0.629], [1.259, 1.78, 0.629], [0.0, 6.231, 0.629], [-1.259, 1.78, 0.629], [2.518, 2.67, 0.629], [-1.259, 5.341, 0.629], [-2.518, 2.67, 0.629], [1.259, 5.341, 0.629], [0.0, 2.67, 0.629], [2.518, 3.561, 1.888], [1.259, 0.89, 1.888], [0.0, 3.561, 1.888], [-1.259, 0.89, 1.888], [0.0, 0.0, 1.888], [-1.259, 4.451, 1.888], [-2.518, 3.561, 1.888], [1.259, 4.451, 1.888], [-1.259, 1.78, 3.147], [2.518, 2.67, 3.147], [1.259, 5.341, 3.147], [0.0, 2.67, 3.147], [1.259, 1.78, 3.147], [0.0, 6.231, 3.147], [-1.259, 5.341, 3.147], [-2.518, 2.67, 3.147], [0.004, 3.562, 4.403], [-1.261, 4.45, 4.406], [1.266, 4.455, 4.407], [-2.525, 3.567, 4.415], [-0.003, -0.001, 4.408], [2.52, 3.557, 4.421], [3.774, 4.448, 4.408], [1.253, 0.895, 4.412], [1.266, 5.351, 5.672], [-0.006, 2.653, 5.664], [-1.261, 5.34, 5.673], [-1.26, 1.783, 5.675], [1.257, 1.792, 5.683], [-0.003, 6.205, 5.684], [-2.514, 2.654, 5.685], [2.526, 2.645, 5.688], [-1.255, 4.405, 6.864], [1.259, 4.412, 6.861], [0.004, 3.638, 6.896], [-0.003, 0.024, 6.899], [3.778, 4.403, 6.918], [-3.786, 4.403, 6.922], [2.511, 3.57, 6.93], [-2.515, 3.576, 6.931], [-0.003, 2.25, 8.353], [2.285, 5.035, 8.828], [-2.291, 5.036, 8.829], [-0.003, 6.928, 9.044], [-0.01, 1.609, 11.364], [-2.519, 3.376, 11.486], [2.503, 3.372, 11.49], [-0.007, 5.18, 11.584], [2.542, 5.158, 14.006], [-0.013, 6.959, 13.979], [-2.567, 5.157, 14.005], [-0.012, 3.355, 13.992], [-0.014, 5.139, 16.472], [2.503, 3.38, 16.571], [-0.013, 1.574, 16.527], [-2.53, 3.38, 16.572]]}, "structure_relaxed_in_r2scan": {"lattice_angstrom": [[5.035, 3.561, 0.0], [-5.035, 3.561, 0.0], [2.519, -0.236, 30.451]], "species": ["Zn", "Zn", "Y", "Y", "Y", "Y", "Zn", "Zn", "C", "C", "C", "C", "C", "C", "C", "C", "C", "C", "C", "C", "C", "C", "C", "C", "C", "C", "C", "C", "C", "C", "C", "C", "C", "C", "C", "C", "C", "C", "C", "C", "C", "C", "C", "C", "C", "C", "C", "C", "C", "C", "C", "C", "C", "C", "C", "C", "C", "C", "C", "C", "C", "C", "C", "C", "C", "C", "C", "C", "C", "C", "C", "C", "C", "C", "C", "C", "C", "C", "C", "C", "C", "C", "C", "C", "C", "C", "C", "C", "C", "C", "C", "C", "C", "C", "C", "C", "C", "C", "C", "C", "C", "C", "C", "C", "Zn", "Y", "Y", "Zn", "Y", "Zn", "Zn", "Y", "Y", "Zn", "Y", "Zn", "Y", "Zn", "Y", "Zn"], "cartesian_positions_angstrom": [[-2.517, 3.621, -11.575], [2.518, 3.575, -11.559], [0.006, 1.907, -11.408], [-0.004, 5.468, -11.406], [-2.518, 5.186, -8.95], [2.519, 5.194, -8.959], [-0.003, 0.447, -8.382], [0.002, 4.009, -8.381], [1.249, 1.82, -6.886], [-2.511, 2.658, -6.931], [-1.232, 1.825, -6.892], [-1.235, 5.383, -6.89], [1.246, 5.384, -6.89], [2.524, 2.661, -6.928], [0.005, 6.204, -6.882], [0.011, 2.644, -6.88], [2.525, 3.577, -5.689], [-2.515, 3.575, -5.692], [-3.776, 4.444, -5.669], [3.782, 4.451, -5.673], [1.26, 4.443, -5.675], [-1.257, 4.45, -5.672], [0.001, 0.015, -5.658], [-0.001, 3.577, -5.656], [2.52, 2.674, -4.41], [1.261, 1.788, -4.404], [-1.258, 1.788, -4.403], [1.264, 5.341, -4.403], [-2.518, 2.673, -4.414], [-1.257, 5.347, -4.401], [0.006, 6.229, -4.406], [0.002, 2.672, -4.404], [-2.518, 3.561, -3.147], [1.259, 4.451, -3.147], [0.0, 0.0, -3.147], [-1.259, 4.451, -3.147], [0.0, 3.561, -3.147], [-1.259, 0.89, -3.147], [2.518, 3.561, -3.147], [1.259, 0.89, -3.147], [-1.259, 5.341, -1.888], [-2.518, 2.67, -1.888], [1.259, 1.78, -1.888], [0.0, 6.231, -1.888], [1.259, 5.341, -1.888], [0.0, 2.67, -1.888], [-1.259, 1.78, -1.888], [2.518, 2.67, -1.888], [0.0, 0.0, -0.629], [-1.259, 4.451, -0.629], [2.518, 3.561, -0.629], [1.259, 0.89, -0.629], [-2.518, 3.561, -0.629], [1.259, 4.451, -0.629], [0.0, 3.561, -0.629], [-1.259, 0.89, -0.629], [1.259, 1.78, 0.629], [0.0, 6.231, 0.629], [-1.259, 1.78, 0.629], [2.518, 2.67, 0.629], [-1.259, 5.341, 0.629], [-2.518, 2.67, 0.629], [1.259, 5.341, 0.629], [0.0, 2.67, 0.629], [2.518, 3.561, 1.888], [1.259, 0.89, 1.888], [0.0, 3.561, 1.888], [-1.259, 0.89, 1.888], [0.0, 0.0, 1.888], [-1.259, 4.451, 1.888], [-2.518, 3.561, 1.888], [1.259, 4.451, 1.888], [-1.259, 1.78, 3.147], [2.518, 2.67, 3.147], [1.259, 5.341, 3.147], [0.0, 2.67, 3.147], [1.259, 1.78, 3.147], [0.0, 6.231, 3.147], [-1.259, 5.341, 3.147], [-2.518, 2.67, 3.147], [0.002, 3.566, 4.413], [-1.26, 4.449, 4.389], [1.262, 4.453, 4.391], [-2.512, 3.554, 4.415], [0.002, 0.003, 4.416], [2.515, 3.561, 4.411], [3.779, 4.451, 4.412], [1.263, 0.884, 4.403], [1.264, 5.351, 5.662], [0.008, 2.647, 5.66], [-1.259, 5.349, 5.66], [-1.252, 1.79, 5.691], [1.266, 1.787, 5.68], [0.002, 6.212, 5.684], [-2.512, 2.659, 5.688], [2.521, 2.662, 5.684], [-1.254, 4.384, 6.803], [1.254, 4.383, 6.804], [-0.0, 3.652, 6.928], [0.002, 0.032, 6.904], [3.785, 4.406, 6.9], [-3.781, 4.406, 6.895], [2.521, 3.575, 6.963], [-2.518, 3.573, 6.966], [0.001, 2.35, 8.444], [2.251, 5.108, 8.785], [-2.248, 5.109, 8.784], [0.002, 7.048, 9.068], [0.001, 1.661, 11.393], [-2.545, 3.409, 11.443], [2.551, 3.405, 11.445], [0.002, 5.186, 11.556], [2.558, 5.2, 14.004], [-0.001, 6.969, 13.96], [-2.557, 5.2, 14.004], [0.0, 3.399, 14.01], [0.001, 5.141, 16.415], [2.509, 3.395, 16.524], [0.0, 1.557, 16.465], [-2.508, 3.394, 16.525]]}}, {"contact_face": "(110)", "contact_strains_percent": [-0.1, -0.1], "area_angstrom2": 53.8, "formula": "C144Y18Zn18", "electron_barrier_eV": 4.27, "hole_barrier_eV": 1.03, "interface_energy_J_per_m2": 3.5, "k_mesh": [4, 4, 1], "largest_force_eV_per_angstrom": 0.197, "relaxation_settled": true, "thickest_mixed_layer_angstrom": 0.0, "contact_atoms": 36, "contact_atoms_over_3.6_angstrom_from_the_semiconductors": 24, "structure_from_the_learned_potential": {"lattice_angstrom": [[5.035, 3.561, 0.0], [-5.035, 7.121, 0.0], [1.622, -3.104, 30.343]], "species": ["Zn", "Zn", "Zn", "Y", "Y", "Y", "Y", "Zn", "Y", "Y", "Zn", "Zn", "C", "C", "C", "C", "C", "C", "C", "C", "C", "C", "C", "C", "C", "C", "C", "C", "C", "C", "C", "C", "C", "C", "C", "C", "C", "C", "C", "C", "C", "C", "C", "C", "C", "C", "C", "C", "C", "C", "C", "C", "C", "C", "C", "C", "C", "C", "C", "C", "C", "C", "C", "C", "C", "C", "C", "C", "C", "C", "C", "C", "C", "C", "C", "C", "C", "C", "C", "C", "C", "C", "C", "C", "C", "C", "C", "C", "C", "C", "C", "C", "C", "C", "C", "C", "C", "C", "C", "C", "C", "C", "C", "C", "C", "C", "C", "C", "C", "C", "C", "C", "C", "C", "C", "C", "C", "C", "C", "C", "C", "C", "C", "C", "C", "C", "C", "C", "C", "C", "C", "C", "C", "C", "C", "C", "C", "C", "C", "C", "C", "C", "C", "C", "C", "C", "C", "C", "C", "C", "C", "C", "C", "C", "C", "C", "Zn", "Zn", "Y", "Y", "Zn", "Y", "Y", "Y", "Y", "Zn", "Zn", "Zn", "Zn", "Zn", "Zn", "Y", "Y", "Y", "Zn", "Zn", "Zn", "Y", "Y", "Y"], "cartesian_positions_angstrom": [[1.733, 8.261, -11.461], [-1.654, 9.449, -11.44], [0.017, 3.456, -11.456], [-0.82, 6.354, -11.405], [2.572, 5.352, -11.404], [-4.135, 7.641, -11.31], [-0.023, 8.612, -8.957], [0.814, 5.874, -8.878], [1.655, 3.129, -8.894], [-1.699, 3.986, -8.661], [-2.723, 7.422, -8.505], [-0.424, 0.742, -8.49], [-0.008, 2.678, -6.942], [-3.764, 5.345, -6.933], [-2.516, 6.172, -6.926], [-1.261, 1.831, -6.932], [-0.003, 9.771, -6.92], [0.004, 6.182, -6.91], [2.503, 6.171, -6.907], [1.254, 5.365, -6.895], [1.259, 1.84, -6.891], [-1.281, 8.94, -6.9], [-1.252, 5.39, -6.867], [2.519, 2.643, -6.834], [0.01, 7.15, -5.702], [1.266, 8.002, -5.686], [-3.778, 8.001, -5.686], [-2.521, 7.131, -5.683], [1.254, 4.424, -5.682], [0.0, 0.008, -5.684], [3.78, 4.443, -5.681], [-0.003, 3.572, -5.666], [-2.515, 3.566, -5.673], [-1.26, 7.995, -5.687], [2.517, 3.578, -5.655], [-1.259, 4.444, -5.661], [1.266, 8.9, -4.413], [0.006, 6.237, -4.417], [-2.512, 6.229, -4.413], [1.254, 5.338, -4.413], [3.772, 5.346, -4.413], [-0.002, 2.667, -4.406], [2.507, 6.234, -4.408], [1.261, 1.785, -4.406], [0.006, 9.789, -4.41], [2.527, 2.674, -4.399], [-1.252, 8.898, -4.409], [-1.249, 5.34, -4.401], [-2.518, 7.121, -3.147], [1.259, 8.011, -3.147], [2.518, 3.561, -3.147], [-3.777, 8.011, -3.147], [0.0, 3.561, -3.147], [3.777, 4.451, -3.147], [0.0, 7.121, -3.147], [-1.259, 4.451, -3.147], [0.0, 0.0, -3.147], [-1.259, 8.011, -3.147], [-2.518, 3.561, -3.147], [1.259, 4.451, -3.147], [-1.259, 8.902, -1.888], [-2.518, 6.231, -1.888], [3.777, 5.341, -1.888], [2.518, 2.67, -1.888], [1.259, 5.341, -1.888], [0.0, 2.67, -1.888], [-3.777, 5.341, -1.888], [0.0, 6.231, -1.888], [1.259, 1.78, -1.888], [0.0, 9.792, -1.888], [-1.259, 5.341, -1.888], [2.518, 6.231, -1.888], [0.0, 0.0, -0.629], [-1.259, 8.011, -0.629], [0.0, 3.561, -0.629], [3.777, 4.451, -0.629], [-2.518, 3.561, -0.629], [1.259, 4.451, -0.629], [-2.518, 7.121, -0.629], [1.259, 8.011, -0.629], [2.518, 3.561, -0.629], [1.259, 0.89, -0.629], [0.0, 7.121, -0.629], [-1.259, 4.451, -0.629], [1.259, 1.78, 0.629], [0.0, 9.792, 0.629], [1.259, 5.341, 0.629], [0.0, 2.67, 0.629], [-1.259, 5.341, 0.629], [2.518, 6.231, 0.629], [-1.259, 8.902, 0.629], [-2.518, 6.231, 0.629], [-1.259, 1.78, 0.629], [2.518, 2.67, 0.629], [-3.777, 5.341, 0.629], [0.0, 6.231, 0.629], [2.518, 3.561, 1.888], [1.259, 0.89, 1.888], [-2.518, 3.561, 1.888], [1.259, 4.451, 1.888], [0.0, 7.121, 1.888], [-1.259, 4.451, 1.888], [0.0, 0.0, 1.888], [-1.259, 8.011, 1.888], [0.0, 3.561, 1.888], [3.777, 4.451, 1.888], [-2.518, 7.121, 1.888], [1.259, 8.011, 1.888], [-1.259, 1.78, 3.147], [2.518, 2.67, 3.147], [-1.259, 5.341, 3.147], [2.518, 6.231, 3.147], [-3.777, 5.341, 3.147], [0.0, 6.231, 3.147], [1.259, 1.78, 3.147], [0.0, 9.792, 3.147], [1.259, 5.341, 3.147], [0.0, 2.67, 3.147], [-1.259, 8.902, 3.147], [-2.518, 6.231, 3.147], [-0.004, 3.56, 4.4], [-1.267, 8.015, 4.403], [-1.261, 4.456, 4.407], [0.006, -0.002, 4.41], [-2.518, 3.565, 4.41], [1.265, 4.446, 4.405], [-2.524, 7.121, 4.413], [3.78, 4.45, 4.411], [1.258, 8.014, 4.414], [-0.003, 7.128, 4.408], [2.524, 3.56, 4.41], [-3.774, 8.016, 4.412], [-0.001, 2.649, 5.652], [-1.256, 8.91, 5.664], [0.003, 9.784, 5.674], [2.513, 6.221, 5.678], [0.005, 6.223, 5.676], [2.522, 2.659, 5.671], [-1.266, 1.789, 5.678], [-1.253, 5.354, 5.688], [1.265, 1.808, 5.683], [1.259, 5.348, 5.685], [-2.514, 6.207, 5.693], [1.265, 8.921, 5.679], [-0.004, 3.581, 6.831], [-1.264, 7.959, 6.87], [1.257, 4.386, 6.889], [-1.237, 4.406, 6.899], [0.012, 0.065, 6.898], [-3.773, 7.988, 6.897], [-2.519, 3.582, 6.91], [-2.523, 7.172, 6.905], [-0.001, 7.181, 6.919], [3.773, 4.402, 6.929], [2.524, 3.55, 6.948], [1.245, 8.013, 6.923], [2.942, 5.503, 8.483], [0.24, 5.933, 8.507], [-0.821, 9.381, 8.659], [0.85, 3.096, 8.891], [-3.315, 7.489, 8.893], [-2.49, 4.764, 8.946], [1.648, 5.708, 11.302], [-0.03, 0.875, 11.418], [-1.668, 6.995, 11.416], [2.518, 2.773, 11.448], [-0.846, 3.911, 11.433], [0.811, 8.654, 11.461], [0.009, 6.3, 13.89], [3.306, 5.138, 13.87], [-3.362, 7.489, 13.902], [-2.531, 4.536, 13.901], [0.821, 3.334, 13.898], [-0.857, 9.27, 13.972], [-0.881, 3.944, 16.451], [2.49, 2.758, 16.446], [0.853, 8.672, 16.478], [1.649, 5.704, 16.446], [-0.021, 0.974, 16.376], [-1.697, 6.91, 16.444]]}, "structure_relaxed_in_r2scan": {"lattice_angstrom": [[5.035, 3.561, 0.0], [-5.035, 7.121, 0.0], [1.468, -3.242, 30.306]], "species": ["Zn", "Zn", "Zn", "Y", "Y", "Y", "Y", "Zn", "Y", "Y", "Zn", "Zn", "C", "C", "C", "C", "C", "C", "C", "C", "C", "C", "C", "C", "C", "C", "C", "C", "C", "C", "C", "C", "C", "C", "C", "C", "C", "C", "C", "C", "C", "C", "C", "C", "C", "C", "C", "C", "C", "C", "C", "C", "C", "C", "C", "C", "C", "C", "C", "C", "C", "C", "C", "C", "C", "C", "C", "C", "C", "C", "C", "C", "C", "C", "C", "C", "C", "C", "C", "C", "C", "C", "C", "C", "C", "C", "C", "C", "C", "C", "C", "C", "C", "C", "C", "C", "C", "C", "C", "C", "C", "C", "C", "C", "C", "C", "C", "C", "C", "C", "C", "C", "C", "C", "C", "C", "C", "C", "C", "C", "C", "C", "C", "C", "C", "C", "C", "C", "C", "C", "C", "C", "C", "C", "C", "C", "C", "C", "C", "C", "C", "C", "C", "C", "C", "C", "C", "C", "C", "C", "C", "C", "C", "C", "C", "C", "Zn", "Zn", "Y", "Y", "Zn", "Y", "Y", "Y", "Y", "Zn", "Zn", "Zn", "Zn", "Zn", "Zn", "Y", "Y", "Y", "Zn", "Zn", "Zn", "Y", "Y", "Y"], "cartesian_positions_angstrom": [[1.796, 8.251, -11.535], [-1.567, 9.485, -11.415], [0.116, 3.567, -11.462], [-0.762, 6.406, -11.35], [2.727, 5.4, -11.348], [-4.031, 7.711, -11.325], [0.096, 8.685, -8.996], [0.804, 5.924, -8.851], [1.665, 3.184, -8.877], [-1.642, 3.997, -8.626], [-2.575, 7.461, -8.506], [-0.338, 0.753, -8.438], [0.004, 2.672, -6.884], [-3.751, 5.368, -6.87], [-2.506, 6.166, -6.905], [-1.244, 1.844, -6.906], [-0.002, 9.758, -6.918], [0.012, 6.175, -6.861], [2.517, 6.154, -6.861], [1.271, 5.351, -6.886], [1.264, 1.85, -6.878], [-1.278, 8.928, -6.903], [-1.243, 5.402, -6.839], [2.533, 2.637, -6.826], [0.011, 7.146, -5.688], [1.264, 8.001, -5.674], [-3.777, 8.001, -5.682], [-2.514, 7.144, -5.674], [1.262, 4.428, -5.664], [0.002, 0.007, -5.685], [3.78, 4.44, -5.666], [0.004, 3.583, -5.66], [-2.513, 3.574, -5.669], [-1.253, 8.002, -5.687], [2.524, 3.575, -5.657], [-1.251, 4.446, -5.654], [1.261, 8.909, -4.403], [-0.001, 6.232, -4.411], [-2.518, 6.232, -4.412], [1.257, 5.344, -4.408], [3.781, 5.349, -4.406], [0.002, 2.67, -4.405], [2.515, 6.226, -4.407], [1.26, 1.787, -4.404], [-0.0, 9.79, -4.412], [2.522, 2.671, -4.397], [-1.258, 8.904, -4.408], [-1.259, 5.345, -4.399], [-2.518, 7.121, -3.147], [1.259, 8.011, -3.147], [2.518, 3.561, -3.147], [-3.777, 8.011, -3.147], [0.0, 3.561, -3.147], [3.777, 4.451, -3.147], [0.0, 7.121, -3.147], [-1.259, 4.451, -3.147], [0.0, 0.0, -3.147], [-1.259, 8.011, -3.147], [-2.518, 3.561, -3.147], [1.259, 4.451, -3.147], [-1.259, 8.902, -1.888], [-2.518, 6.231, -1.888], [3.777, 5.341, -1.888], [2.518, 2.67, -1.888], [1.259, 5.341, -1.888], [0.0, 2.67, -1.888], [-3.777, 5.341, -1.888], [0.0, 6.231, -1.888], [1.259, 1.78, -1.888], [0.0, 9.792, -1.888], [-1.259, 5.341, -1.888], [2.518, 6.231, -1.888], [0.0, 0.0, -0.629], [-1.259, 8.011, -0.629], [0.0, 3.561, -0.629], [3.777, 4.451, -0.629], [-2.518, 3.561, -0.629], [1.259, 4.451, -0.629], [-2.518, 7.121, -0.629], [1.259, 8.011, -0.629], [2.518, 3.561, -0.629], [1.259, 0.89, -0.629], [0.0, 7.121, -0.629], [-1.259, 4.451, -0.629], [1.259, 1.78, 0.629], [0.0, 9.792, 0.629], [1.259, 5.341, 0.629], [0.0, 2.67, 0.629], [-1.259, 5.341, 0.629], [2.518, 6.231, 0.629], [-1.259, 8.902, 0.629], [-2.518, 6.231, 0.629], [-1.259, 1.78, 0.629], [2.518, 2.67, 0.629], [-3.777, 5.341, 0.629], [0.0, 6.231, 0.629], [2.518, 3.561, 1.888], [1.259, 0.89, 1.888], [-2.518, 3.561, 1.888], [1.259, 4.451, 1.888], [0.0, 7.121, 1.888], [-1.259, 4.451, 1.888], [0.0, 0.0, 1.888], [-1.259, 8.011, 1.888], [0.0, 3.561, 1.888], [3.777, 4.451, 1.888], [-2.518, 7.121, 1.888], [1.259, 8.011, 1.888], [-1.259, 1.78, 3.147], [2.518, 2.67, 3.147], [-1.259, 5.341, 3.147], [2.518, 6.231, 3.147], [-3.777, 5.341, 3.147], [0.0, 6.231, 3.147], [1.259, 1.78, 3.147], [0.0, 9.792, 3.147], [1.259, 5.341, 3.147], [0.0, 2.67, 3.147], [-1.259, 8.902, 3.147], [-2.518, 6.231, 3.147], [-0.007, 3.562, 4.397], [-1.26, 8.008, 4.401], [-1.262, 4.451, 4.409], [-0.001, 0.007, 4.403], [-2.518, 3.564, 4.41], [1.255, 4.446, 4.406], [-2.518, 7.122, 4.409], [3.77, 4.446, 4.409], [1.257, 8.007, 4.405], [0.001, 7.123, 4.41], [2.513, 3.562, 4.405], [-3.777, 8.01, 4.409], [-0.006, 2.657, 5.658], [-1.266, 8.91, 5.656], [-0.005, 9.784, 5.668], [2.514, 6.229, 5.684], [-0.003, 6.214, 5.672], [2.513, 2.65, 5.66], [-1.264, 1.796, 5.668], [-1.262, 5.354, 5.686], [1.257, 1.804, 5.666], [1.259, 5.355, 5.683], [-2.525, 6.211, 5.687], [1.255, 8.919, 5.674], [-0.018, 3.598, 6.826], [-1.277, 7.95, 6.84], [1.253, 4.385, 6.881], [-1.243, 4.426, 6.9], [-0.001, 0.081, 6.859], [-3.789, 8.002, 6.888], [-2.518, 3.598, 6.918], [-2.532, 7.176, 6.865], [-0.012, 7.189, 6.905], [3.76, 4.389, 6.906], [2.514, 3.562, 6.882], [1.232, 7.989, 6.87], [2.886, 5.494, 8.44], [0.093, 5.898, 8.506], [-0.854, 9.359, 8.624], [0.876, 3.059, 8.878], [-3.302, 7.444, 8.855], [-2.592, 4.685, 8.99], [1.553, 5.66, 11.324], [-0.171, 0.848, 11.348], [-1.716, 6.963, 11.35], [2.438, 2.679, 11.461], [-0.915, 3.886, 11.408], [0.759, 8.677, 11.535], [-0.06, 6.283, 13.842], [3.245, 5.069, 13.85], [-3.452, 7.414, 13.809], [-2.57, 4.491, 13.898], [0.776, 3.26, 13.89], [-0.938, 9.218, 13.985], [-0.941, 3.865, 16.465], [2.454, 2.735, 16.495], [0.79, 8.636, 16.457], [1.569, 5.652, 16.406], [-0.062, 0.926, 16.321], [-1.779, 6.884, 16.415]]}}], "notes_on_the_results": {"notes": ["the search could add or remove atoms at the chemical potentials given, as if from a reservoir, and the interface energy includes what that gained; had the two crystals been their only source, with pure elements left over, the same cells would give 3.48 J/m², or less if those elements reacted in turn"]}, "run_times": ["structure search with the learned potential PET-MAD, 3 runs (117 to 180 atoms): 709 to 1,003 s each on 16 vCPUs (AMD EPYC).", "r²SCAN relaxation in our DFT code, 3 runs (117 to 180 atoms): 84 to 663 s each on 16 vCPUs (AMD EPYC, Intel Xeon).", "r²SCAN single point in our DFT code (117 atoms): 222 s on 16 vCPUs (Intel Xeon).", "r²SCAN single point in our DFT code, 2 runs (120 to 180 atoms): 117 to 126 s each on 16 vCPUs (Intel Xeon)."]}